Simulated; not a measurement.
{"formula": "DyOF", "space_group": "R-3m", "property": "point defect", "of": {"defect": "O on F's site"}, "method": {"name": "DD-RSH-CAM supercell at one k-point, with the atoms held where r²SCAN left them after a search in PBEsol, and corrected for its size", "program": "VASP 6.6.1, with our DFT code for the band gap and the permittivities, and pydefect 0.10.1 for the correction"}, "notes": ["Charges from +3 to −1 were calculated, in a supercell of 66 atoms whose images lie 10.0 Å apart. There, at one mean-value k-point, away from Γ, VASP relaxed 16 defect structures with PBEsol, and then, with r²SCAN, the best at each charge that the defect held. A relaxation stops, often at its first step in the second functional, once it is predicted to gain under 4 meV more in the first or 8 meV in the second, and that gain is counted. One that runs out of steps may have up to 50 meV left. The size correction (after Kumagai and Oba) uses a static permittivity of 11.8 to 12.5 by axis.", "VASP then ran DD-RSH-CAM on five of the defect's structures and on the perfect cell, with the atoms held. Those are the states that were stable in r²SCAN or might become so, and the hybrid hasn't tested any other charge. The valence-band top is the perfect cell's highest level, moved by r²SCAN's step from its k-point to the true top, and the gap of 8.5 eV is DD-RSH-CAM's by our DFT code. The 4f electrons of Dy are held in the core, so any band edge, level or trapping that they would bring is left out. DD-RSH-CAM's share of exact exchange falls from 100% at short range to 31% at long range, which is the inverse of the crystal's electronic permittivity, and is half way between at 0.3 Å.", "The remaining notes are on the crystal's structure and ground state.", "Dy is calculated as trivalent, with its 4f electrons held in the core, so their moment and levels are left out. Its PAW file is pslibrary's, regenerated with an added f projector that was set by agreement with VASP.", "The gap in r²SCAN is usually too narrow, but the 4f levels that are left out, above all Pr's and Tb's, can really lie inside a wide gap, and make the real one narrower still."], "caution": "Some of these results are doubtful; see the notes after them.", "values": {"stable_charges": null, "transition_levels": null}, "structure": {"cell": {"a": 3.789, "c": 18.845}, "sites": [["Dy", "6c", 0, 0, 0.2417], ["O", "6c", 0, 0, 0.1213], ["F", "6c", 0, 0, 0.3696]], "relaxed_in": "r²SCAN", "starting_structure": "a calculated one from the Materials Project"}, "ground_state": {"method": "r²SCAN", "program": "our DFT code", "energy_above_hull_meV_per_atom": 0, "magnetic_order_without_4f_moments": "none"}, "notes_on_the_results": {"notes": ["Its levels in DD-RSH-CAM aren't settled, since not every run finished soundly.", "Counting from the valence-band top, the study from r²SCAN's energies, in HSE06's gap of 6.7 eV, has (+2/+1) at 0.56 eV; (+1/−1) at 1.38 eV. That puts (+2/+1) 6.10 eV and (+1/−1) 5.29 eV below HSE06's conduction-band bottom.", "These further numbers aren't settled. By DD-RSH-CAM's own states, at +2, +1, 0 and −1, (+2/+1) lies 1.63 eV above the valence-band top, and (+1/−1) lies 2.84 eV above the valence-band top."], "on_the_method": {"known_error": "This sort of defect wasn't checked systematically, but donors' levels deeper than 0.1 eV were 0.4 eV from measured ones on average, and anion vacancies' 0.2 eV."}}, "run_times": {"this_property": ["Our DFT code, r²SCAN DFPT permittivity and Born charges with their ground state (6 atoms, 108 k-points): 25 s on 4 vCPUs (AMD EPYC).", "Our DFT code, RPA@r²SCAN dielectric matrix at one q-point with its ground state (6 atoms, 4 k-points, 701 empty bands, 150 eV screening cutoff): 6 s on 4 vCPUs (AMD EPYC).", "Our DFT code, DD-RSH-CAM single point (6 atoms, 64 k-points): 9 s on 16 vCPUs (AMD EPYC).", "Our DFT code, DD-RSH-CAM's screened stand-in single point with band energies (6 atoms, 64 k-points, bands at 2 k-points): 16 s on 16 vCPUs (AMD EPYC).", "Our DFT code, r²SCAN single point (6 atoms, 108 k-points): 5 s on 4 vCPUs (Intel Xeon).", "Our DFT code, HSE06 single point with band energies (6 atoms, 64 k-points, bands at 2 k-points): 18 s on 16 vCPUs (AMD EPYC).", "Our DFT code, r²SCAN single point with band energies (6 atoms, 256 k-points, bands at 4 k-points): 9 s on 4 vCPUs (AMD EPYC).", "Our DFT code, r²SCAN DFPT Γ-point phonons, permittivity and Born charges with their ground state (6 atoms, 108 k-points): 36 s on 4 vCPUs (AMD EPYC 9R45).", "pydefect, finite-size charge corrections, 20 runs: 2 to 3 s each on 4 vCPUs (AMD EPYC), summing to 55 s.", "Its runs, timed or not, include those on the perfect crystal, and the semilocal search for the defect's structures."]}}